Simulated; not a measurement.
{"formula": "LaYRhPd", "space_group": "F-43m", "property": "relaxed structure and formation energy", "method": {"name": "r²SCAN", "program": "dft", "known_error": "On alloys and other crystals with few anions or none in our tests, it missed measured formation enthalpies by 0.05 eV per atom and volumes by 1.5% on average. Its competing phases and elements may have used any of our builds. Put on one zero, their energies agreed within 0.13 meV per atom in nine of ten, but about one magnetic run in fifty ended in another state."}, "notes": ["A learned potential took the relaxation's first steps, and DFT finished it. No distortion of lower symmetry was looked for, except any that an order of spins or orbitals brings, so the crystal may be unstable against one.", "The hull is built from a list of measured and predicted phases of these elements, in the same method. Most of those were relaxed by a learned potential and then loosely by DFT, which in a few left the potential's cell as it was.", "In our tests the cohesive energies of 22 transition metals missed by 0.4 eV per atom on average, and a compound carries its elements' errors in proportion.", "The states at the Fermi level are averaged over about 0.1 eV.", "Our list of phases has no other structure of this formula, so none was compared."], "values": {"formation_energy_eV_per_atom": -0.772, "energy_above_hull_meV_per_atom": 94, "cohesive_energy_eV_per_atom": 5.17, "band_gap_eV": 0.0, "states_at_fermi_level_per_eV_per_atom": 0.51, "unenhanced_sommerfeld_coefficient_mJ_per_K2_per_mol_of_atoms": 1.21, "density_g_per_cm3": 8.15, "volume_Å3_per_atom": 22.26, "magnetic_order": "none", "dimensions_of_bonding": 3, "is_polar": false, "nearest_neighbours_Å": {"La–Pd": 3.07, "La–Rh": 3.07, "Y–Rh": 3.07}, "neighbours": {"La": "4 Rh at 3.07 Å, 4 Pd at 3.07 Å and 6 Y at 3.54 Å", "Y": "4 Rh at 3.07 Å, 4 Pd at 3.07 Å and 6 La at 3.54 Å", "Rh": "4 Y at 3.07 Å, 4 La at 3.07 Å and 6 Pd at 3.54 Å", "Pd": "4 La at 3.07 Å, 4 Y at 3.07 Å and 6 Rh at 3.54 Å"}, "lowest_mixture_of_other_formulas": [{"formula": "YPd", "space_group": "Cmcm", "share_of_atoms": 0.5, "formation_energy_eV_per_atom": -0.921, "structure_is_from": "the Materials Project"}, {"formula": "LaRh", "space_group": "P6_3/mmc", "share_of_atoms": 0.5, "formation_energy_eV_per_atom": -0.812, "structure_is_from": "Alexandria"}], "energy_above_that_mixture_meV_per_atom": 94}, "structure": {"cell": {"a": 7.089}, "sites": [["La", "4a", 0, 0, 0], ["Y", "4b", 0.5, 0.5, 0.5], ["Rh", "4c", 0.25, 0.25, 0.25], ["Pd", "4d", 0.75, 0.75, 0.75]], "relaxed_in": "r²SCAN", "before_relaxation": {"source": "a calculated one from the Alexandria database", "space_group": "F-43m", "cell": {"a": 7.12}, "sites": [["La", "4a", 0, 0, 0], ["Y", "4b", 0.5, 0.5, 0.5], ["Rh", "4c", 0.25, 0.25, 0.25], ["Pd", "4d", 0.75, 0.75, 0.75]]}}, "notes_on_the_results": {"notes": ["The formation energy is relative to double hcp La, hcp Y (ferromagnetic in r²SCAN, unlike the real metal; the moments lower that metal by about 40 meV per Y atom), fcc Rh and fcc Pd (ferromagnetic in r²SCAN, unlike the real metal; the moments lower that metal by about 10 meV per Pd atom).", "No lower state came from starting with parallel or opposed spins."]}, "run_times": {"relaxation_and_ground_state": ["The learned potential PET-MAD, first guess at the structure, which DFT may not use (4 atoms): 18 s on 4 vCPUs (AMD EPYC).", "r²SCAN single point, 9 runs: from 3 s (4 atoms, 432 k-points, light settings) to 14 s (8 atoms, 256 k-points, spin-polarised, light settings) on 4 vCPUs, summing to 81 s.", "r²SCAN relaxation, 2 runs (4 atoms, 4 steps): 10 s (432 k-points) and 16 s (13×13×13 k-mesh) on 4 vCPUs (AMD EPYC).", "r²SCAN single point with band energies (4 atoms, 8×8×8 k-mesh, bands at 96 k-points): 15 s on 4 vCPUs (Intel Xeon).", "Together these used 9.3 vCPU-minutes."]}}